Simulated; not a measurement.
{"formula": "LaAu2Ge2", "space_group": "I4/mmm", "property": "sound speeds, the Debye temperature, and rough estimates of the thermal conductivity", "method": {"name": "Christoffel's equation for sound, starting from the crystal as relaxed in rev-vdW-DF2", "program": "VASP 6.6.1", "run_in": "rev-vdW-DF2", "by_quantity": ["Debye temperature, longitudinal speed of sound, transverse speed of sound: rev-vdW-DF2, from the elastic constants"], "in_general": "The elastic constants, from strained cells in the ground state's own method, give the speeds and the Debye temperature. Cahill's model gives the conductivity of a glass, and Slack's formula a rough one for the crystal, with no scattering calculated and the anharmonicity guessed from Poisson's ratio. In our test on 51 measured crystals, with r²SCAN's elastic constants, Slack's was typically off by a factor of 2.6, either way. The ground state's own program gives the stresses. Our own scripts fit the elastic constants to them, and apply the published formulas."}, "caution": "Some of these results are doubtful; see the notes after them.", "structure": {"cell": {"a": 4.478, "c": 10.471}, "sites": [["La", "2a", 0, 0, 0], ["Au", "4d", 0, 0.5, 0.25], ["Ge", "4e", 0, 0, 0.382]], "relaxed_in": "rev-vdW-DF2", "starting_structure": "a calculated one from the Alexandria database"}, "values": {"longitudinal_sound_speed_of_a_polycrystal_in_km/s": 3.53, "shear_sound_speed_of_a_polycrystal_in_km/s": 1.71, "Debye_mean_of_the_sound_speeds_in_km/s": 1.91, "highest_sound_speed_in_any_direction_in_km/s": 3.77, "lowest_sound_speed_in_any_direction_in_km/s": 1.36, "acoustic_impedance_of_a_polycrystal_in_MRayl": 37.9, "Debye_temperature_from_the_elastic_constants_in_K": 206, "least_lattice_thermal_conductivity_at_300_K_by_Cahill's_model_in_W/(m_K)": 0.49, "lattice_thermal_conductivity_at_300_K_by_Slack's_formula_in_W/(m_K)": null}, "notes_on_the_results": {"notes": ["Sound, from the elastic constants by VASP's rev-vdW-DF2: in a polycrystal 3.53 km/s lengthwise and 1.71 in shear, from a bulk modulus of 91.9 GPa, a shear modulus of 31.4 GPa and a density of 10.73 g/cm³. Its acoustic impedance is 37.9 MRayl.", "The three waves' speeds in km/s are 3.52, 1.95 and 1.46 along a; 3.61, 1.95 and 1.95 along c. Over all directions they range from 1.36 to 3.77.", "Debye temperature: 206 K, from a mean speed of 1.91 km/s, which is over the single crystal's directions and weights the slowest waves most.", "Cahill's model gives 0.49 W/(m K) at 300 K for the conductivity that its lattice would have as a glass, which is roughly the least that it could have.", "In rev-vdW-DF2 it is a metal, whose electrons carry and scatter heat, so Slack's estimate is left out.", "A strain moves atoms by up to 0.16 Å, so a constant may depend on the strain's size."]}, "run_times": {"this_calculation": ["The learned potential PET-OMat, finite-difference Hessian to precondition DFT's relaxation, 5 runs (5 atoms): 7 to 14 s each on 4 vCPUs (Intel Xeon), summing to 50 s.", "VASP, rev-vdW-DF2 relaxation in a fixed cell for the elastic constants, 5 runs (5 atoms, 15×15×15 k-mesh): from 7.0 min (2 steps) to 2.9 h (14 steps) on 16 vCPUs, summing to 4.7 h.", "VASP, rev-vdW-DF2 single point for the elastic constants (5 atoms, 15×15×15 k-mesh): 4.7 min on 16 vCPUs (AMD EPYC).", "Together these used 77 vCPU-hours."]}}